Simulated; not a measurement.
{"formula": "Pd4CuAl5", "space_group": "P4/mmm", "property": "electric field gradients and quadrupole couplings", "method": {"name": "r²SCAN", "program": "our DFT code", "known_error": "In our tests on 74 crystals, 83 quadrupole couplings of various elements lay typically 10% from the measured ones, and within 25% four times in five, though small ones can be far off."}, "notes": ["The gradients are for atoms at rest. Vzz is the tensor's principal value of largest size. A coupling is the size of eQVzz/h, for the isotope's tabulated quadrupole moment Q (Stone, IAEA, INDC(NDS)-0833, 2021). A site's number counts its element's sites in the structure's order."], "caution": "Some of these results are doubtful; see the notes after them.", "structure": {"cell": {"a": 3.044, "c": 15.068}, "sites": [["Pd", "2g", 0, 0, 0.194], ["Pd", "2g", 0, 0, 0.3972], ["Cu", "1a", 0, 0, 0], ["Al", "1d", 0.5, 0.5, 0.5], ["Al", "2h", 0.5, 0.5, 0.0955], ["Al", "2h", 0.5, 0.5, 0.2973]], "relaxed_in": "r²SCAN", "starting_structure": "a calculated one from the Alexandria database"}, "values": {"sites": {"Pd1": {"Vzz_1e21_V_per_m2": 0.21, "asymmetry": 0.0, "isotope": "105Pd", "quadrupole_coupling_size_MHz": 3.39, "highest_NQR_line_MHz": 1.02}, "Pd2": {"Vzz_1e21_V_per_m2": 0.4, "asymmetry": 0.0, "isotope": "105Pd", "quadrupole_coupling_size_MHz": 6.33, "highest_NQR_line_MHz": 1.9}, "Cu": {"Vzz_1e21_V_per_m2": -1.99, "asymmetry": 0.0, "Vzz_axis": "along c", "isotope": "63Cu", "quadrupole_coupling_size_MHz": 10.6, "highest_NQR_line_MHz": 5.29}, "Al1": {"Vzz_1e21_V_per_m2": -0.21, "asymmetry": 0.0, "isotope": "27Al", "quadrupole_coupling_size_MHz": 0.755, "highest_NQR_line_MHz": 0.226}, "Al2": {"Vzz_1e21_V_per_m2": -0.31, "asymmetry": 0.0, "isotope": "27Al", "quadrupole_coupling_size_MHz": 1.08, "highest_NQR_line_MHz": 0.325}, "Al3": {"Vzz_1e21_V_per_m2": 0.17, "asymmetry": 0.0, "isotope": "27Al", "quadrupole_coupling_size_MHz": 0.605, "highest_NQR_line_MHz": 0.181}}}, "ground_state": {"method": "r²SCAN", "program": "our DFT code", "energy_above_hull_meV_per_atom": 28, "magnetic_order": "none"}, "notes_on_the_results": {"notes": ["At Cu, a coarser mesh of k-points changes the gradient by 5%.", "By Löwdin's projections, Cu's d orbitals hold 9.72 electrons, and dxy + dx²−y² − (dxz + dyz)/2 − dz² is −0.02, with z along the axis of Vzz. These counts move charge from anions to cations, so they compare only between sites with like neighbours, and to about 0.03 electron. A positive imbalance makes Vzz more positive, but uneven p orbitals, which aren't counted, often outweigh it.", "The gradient at Pd1 and Pd2 is what is left of large parts that cancel. In our repeats of gradients over 0.3 × 10²¹ V/m² that passed our other checks, our DFT code's and VASP's sizes differed by over a quarter at 3 of 36 sites of Pd and 12 of 55 of Pt.", "At Pd1, Pd2, Al1, Al2 and Al3, a coarser mesh of k-points may change the gradient by up to a quarter, or by 0.04 × 10²¹ V/m² where it is small."]}, "run_times": {"this_property": ["Our DFT code, r²SCAN single point with electric field gradients (10 atoms, 2,888 k-points): 13 s on 16 vCPUs (AMD EPYC).", "Our DFT code, r²SCAN single point with electric field gradients (10 atoms, 1,350 k-points): 22 s on 4 vCPUs (AMD EPYC).", "Our DFT code, r²SCAN single point (10 atoms, 676 k-points): 17 s on 4 vCPUs (AMD EPYC).", "Together these used 6.1 vCPU-minutes."]}}